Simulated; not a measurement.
{"series": "Knocking atoms off bare Si(100), with buckled dimers (p(2×2)), then modified (added HF: 6 in the cell, or 5.1 per nm²), along the normal", "what_changes": "the kicked atoms", "about": "These values are gathered from the members' own records, and the series may have further members that aren't given here. A pair of members is compared in the methods that have both. The methods disagree on it if two put it in opposite orders, each by more than any stated margin, and it's otherwise too close to tell if one is within that margin. Signs are counted likewise. A percentage is null where the mean size is within the margin. Agreement between methods doesn't show that they're right.", "quantities": [{"quantity": "the least kick that takes it off, in eV", "methods_and_checks": ["Molecular dynamics in r²SCAN in VASP, on few k-points, with each threshold found to within 3%. Where surfaces are compared, each has one site, chosen for its few bonds to the host, and beside a foreign atom if any is. It needn't be the easiest site. A group's atoms all get the same velocity, and the threshold for a recoil of just one of them could be quite different. A sample was searched again in other functionals. Three thresholds in r²SCAN were checked against electron-beam damage. A threshold's largest part is the energy to free an atom, which was checked by 24 elements' cohesive energies, without zero-point or spin–orbit terms. In r²SCAN those are a mean of 0.36 eV (6%) off, and the differences between elements 0.51 eV (25%), of which 94% have the right sign. The three thresholds meet the marks that were set beforehand, but those differences miss theirs, of 20%, so a comparison between elemental solids is rough."], "members": [{"member": "F from atom 75, with 1 bond to Si", "r²SCAN": 7.66}, {"member": "H from atom 73, with 1 bond to Si", "r²SCAN": 3.61, "PBEsol": 3.6, "RPBE": 3.42}, {"member": "SiF₂ from atom 66, with 2 bonds to Si", "r²SCAN": 5.47}]}, {"quantity": "the frozen removal energy, in eV", "methods_and_checks": ["In VASP, on few k-points. The energy to take the kicked atoms far away with every atom frozen, theirs and the slab's, as single points on the r²SCAN structure. The slab and the free atoms are each neutral, and each the lowest that a few starting spins led to. The other methods start from r²SCAN's electronic states, and only rVV10 has long-range dispersion. Nothing relaxes, so it's more than a desorption energy. It can't be measured."], "members": [{"member": "F from atom 75, with 1 bond to Si", "r²SCAN": 6.22, "r²SCAN+rVV10": 6.27, "PBEsol": 6.54, "RPBE": 5.91, "HSE06": 6.09}, {"member": "H from atom 73, with 1 bond to Si", "r²SCAN": 3.51, "r²SCAN+rVV10": 3.52, "PBEsol": 3.51, "RPBE": 3.34, "HSE06": 3.49}, {"member": "SiF₂ from atom 66, with 2 bonds to Si", "r²SCAN": 3.6, "r²SCAN+rVV10": 3.83, "PBEsol": 3.43, "RPBE": 2.77, "HSE06": 3.52}], "agreement": {"margin": 0.1, "all methods": {"on_each_member's_sign": {"agree": 3, "disagree": 0}, "on_each_pair's_order": {"agree": 2, "disagree": 1}}, "r²SCAN+rVV10 against r²SCAN": {"on_each_member's_sign": {"agree": 3, "disagree": 0}, "on_each_pair's_order": {"agree": 2, "disagree": 0, "too_close_to_tell": 1}, "mean_difference": 0.0967, "mean_absolute_difference_as_percent_of_the_mean_size": 2.2, "mean_absolute_difference_in_changes_between_members_as_percent_of_their_mean_size": 8.1}, "PBEsol against r²SCAN": {"on_each_member's_sign": {"agree": 3, "disagree": 0}, "on_each_pair's_order": {"agree": 2, "disagree": 0, "too_close_to_tell": 1}, "mean_difference": 0.05, "mean_absolute_difference_as_percent_of_the_mean_size": 3.7, "mean_absolute_difference_in_changes_between_members_as_percent_of_their_mean_size": 18.1}, "RPBE against r²SCAN": {"on_each_member's_sign": {"agree": 3, "disagree": 0}, "on_each_pair's_order": {"agree": 2, "disagree": 0, "too_close_to_tell": 1}, "mean_difference": -0.437, "mean_absolute_difference_as_percent_of_the_mean_size": 9.8, "mean_absolute_difference_in_changes_between_members_as_percent_of_their_mean_size": 24.4}, "HSE06 against r²SCAN": {"on_each_member's_sign": {"agree": 3, "disagree": 0}, "on_each_pair's_order": {"agree": 2, "disagree": 0, "too_close_to_tell": 1}, "mean_difference": -0.0767, "mean_absolute_difference_as_percent_of_the_mean_size": 1.7, "mean_absolute_difference_in_changes_between_members_as_percent_of_their_mean_size": 4.1}}}]}